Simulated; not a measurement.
{"material": "amorphous SiO₂/largely crystalline HfO₂ with an oxide layer of 50% Hg and 50% La", "family": "dipole layers between amorphous silica and largely crystalline hafnia", "design": {"dopant": "La", "codopant": "Hg", "share": 50}, "added_cations_1e14_per_cm2": {"Hg": 3.63, "La": 3.63}, "method": "Learned potentials made this structure. NEP89 quenched the two films, and PET-MAD relaxed them, and then, with every mass set to 25 u, melted the middle of the stack at 5000 K, held it at 3200 K for 4.5 ps, cooled it to 1400 K in 9 ps and then to 100 K, and relaxed it. r²SCAN at 500 eV (PAW, Γ point, dipole correction) then relaxed it for up to 12 steps, towards 0.12 eV/Å. Atoms tagged 0 stayed where the potentials put them, and those tagged 2 moved as one body. The undoped stacks' and crystalline oxides' values were calculated beforehand in the DFT code, with the same PAW files. A threshold shift is the vacuum step of a blank, which is the same stack with a layer of HfO₂, less this stack's.", "check_against_measurements": "This method missed its check: for six elements, differences between mean shifts were 0.32 V off, where 0.25 was allowed and predicting no change gives 0.44. That supports a large change's direction, and not its size. The other quantities are unchecked. No measured shift was compared for Hg.", "limits": "There is no silicon channel, gate metal or fixed charge, and the layer was put at the interface by hand. The potentials have no explicit long-range electrostatics. PET-MAD's energies favour large dipoles more than r²SCAN's do, so it probably exaggerates differences between layers. The slab's free faces can set its gap. The melt's height is fixed by an assumed volume for each oxide, which the added thickness mostly repeats.", "note": "This is one small glass. Its step scatters from glass to glass by 0.6 to 1.2 V, depending on the layer, so only the mean of many is a prediction. A state's shares are as the DFT code divides it among the atoms, and another division would give other shares.", "zero_of_the_shifts": "The blank only adds HfO₂ to HfO₂, which should shift nothing, yet its vacuum step lies 0.26 ± 0.05 V from that of the stack with no layer, for an unknown cause. So the zero of these shifts is unsure by about that much, and those from the blank were mostly more negative than the measured ones.", "left_out_of_the_mean_because": "the gap was under 0.2 eV", "r2SCAN": {"vacuum_step_hafnia_less_silica_eV": -0.369, "slab_gap_eV": 0.089, "highest_filled_state_shares": {"O": 0.9, "Si": 0.0, "Hf": 0.04, "Hg": 0.05, "La": 0.0}, "lowest_empty_state_shares": {"O": 0.79, "Si": 0.01, "Hf": 0.03, "Hg": 0.17, "La": 0.01}, "threshold_shift_V": -0.897, "largest_force_left_eV_per_angstrom": 0.118, "dopants": {"Hg": {"effective_coordination_number": 2.68, "oxygen_bond_angstrom": 2.205, "share_of_its_oxygens_on_Si": 0.27, "share_of_its_oxygens_on_Hf": 0.73}, "La": {"effective_coordination_number": 5.91, "oxygen_bond_angstrom": 2.444, "share_of_its_oxygens_on_Si": 0.09, "share_of_its_oxygens_on_Hf": 0.91}}, "Si_O_Si_bridges": 44, "oxygens_on_one_Si": 8, "O_O_bonds": 0}, "structure_from_the_learned_potentials": {"cell_angstrom": [10.5, 10.5, 29.0], "elements": "O O Si O O O O O O Si Si O Si Si Si O O O Si O O O Si O O O Si Si O O Si O O O Si O Si O O Si O O O O O Si O Si O Si Si O O Si Si Si O O O O O Si O O O O Si Si O O O O Hf O O Hf Hf O O Hf O O O Hf O O O O O O O O O Hf O O O Hf Hf O O Hf O Hf O O Hf O Hf O Hf O O O Hf O Hf Hf O O O O O Hf Hf O Hf Hf Hf Hf O O O O O O Hf O O O O Hf O O O O O O Hg O La O La La O O O La Hg Hg Hg O", "tags": "011110111000001011111011111000010110111000100010011000110110111011010101211221211111222112112222112221111222212121111222221121121111112211222222111111111111111111", "positions_angstrom": [[4.499, 5.243, 8.004], [1.846, 2.424, 9.722], [5.553, 4.422, 11.946], [6.762, 7.741, 13.198], [2.96, 8.545, 11.915], [5.368, 9.921, 7.834], [9.559, 4.492, 13.148], [9.374, 0.336, 9.865], [9.704, 5.972, 10.918], [0.792, 3.009, 8.655], [7.914, 2.068, 6.38], [8.447, 5.785, 8.513], [2.76, 0.124, 5.64], [0.438, 2.083, 5.87], [8.697, 6.668, 9.858], [2.792, 8.955, 5.226], [1.422, 5.469, 12.193], [9.322, 8.137, 9.436], [10.314, 5.737, 12.43], [7.313, 7.015, 10.647], [0.455, 9.186, 11.2], [0.823, 3.657, 5.485], [4.075, 8.476, 10.725], [5.999, 1.081, 9.847], [8.281, 9.213, 11.597], [7.949, 2.219, 11.111], [1.66, 1.95, 11.267], [3.788, 9.513, 8.027], [1.086, 4.467, 7.936], [6.609, 2.054, 5.375], [2.963, 7.455, 6.057], [4.176, 7.034, 10.019], [4.731, 3.863, 5.75], [5.442, 2.773, 11.928], [4.338, 5.492, 9.588], [4.02, 1.155, 5.221], [2.683, 4.601, 11.763], [1.282, 9.911, 13.599], [5.562, 8.864, 11.203], [8.201, 5.135, 7.056], [9.337, 1.757, 5.627], [6.716, 5.608, 6.487], [0.071, 1.843, 11.623], [8.079, 3.522, 7.084], [2.84, 0.066, 7.259], [6.01, 0.874, 8.25], [5.616, 4.858, 10.375], [5.057, 2.26, 5.908], [9.622, 5.495, 6.286], [9.385, 1.846, 10.5], [6.454, 1.59, 11.326], [3.342, 8.028, 7.534], [1.396, 0.926, 5.18], [5.08, 5.308, 6.475], [1.746, 9.639, 12.088], [6.949, 7.682, 14.816], [7.493, 1.018, 7.571], [2.362, 0.544, 11.536], [4.093, 4.974, 12.507], [1.676, 6.366, 6.074], [3.002, 4.766, 10.175], [6.969, 8.225, 11.694], [9.838, 2.966, 9.407], [4.261, 6.503, 5.677], [3.541, 9.529, 9.613], [10.236, 6.939, 13.485], [0.707, 5.04, 6.423], [9.502, 9.349, 10.51], [0.707, 1.94, 7.452], [2.366, 3.061, 12.199], [5.08, 1.998, 7.52], [6.346, 0.628, 12.581], [9.208, 4.732, 22.281], [6.426, 0.31, 15.419], [7.634, 2.457, 14.778], [3.957, 2.145, 23.387], [7.457, 2.146, 23.389], [5.624, 8.184, 15.613], [5.706, 6.094, 23.762], [1.831, 8.988, 17.715], [2.236, 10.271, 20.19], [7.549, 10.24, 17.789], [2.779, 9.257, 15.866], [8.046, 4.412, 14.437], [0.453, 8.868, 22.005], [9.209, 3.29, 23.811], [3.956, 8.868, 22.002], [4.943, 0.985, 17.586], [9.272, 4.707, 20.107], [3.96, 6.146, 21.803], [3.944, 9.136, 18.185], [0.029, 9.648, 18.362], [7.451, 8.866, 22.004], [9.201, 9.98, 22.289], [7.454, 6.148, 21.803], [9.202, 0.846, 23.761], [2.039, 4.928, 20.185], [0.509, 6.271, 19.736], [5.704, 9.984, 22.292], [7.461, 3.617, 21.995], [2.206, 3.287, 23.805], [0.529, 0.688, 19.523], [9.416, 4.15, 16.048], [9.326, 3.852, 18.122], [9.248, 7.233, 19.573], [0.457, 6.148, 21.802], [5.709, 4.734, 22.28], [5.705, 0.849, 23.768], [0.453, 7.391, 23.392], [9.156, 0.136, 20.206], [3.955, 7.392, 23.392], [7.581, 4.857, 18.054], [9.201, 8.536, 23.816], [5.702, 10.044, 20.172], [8.122, 1.043, 16.273], [3.764, 5.096, 17.976], [7.504, 5.999, 19.703], [0.455, 2.144, 23.385], [2.204, 6.092, 23.758], [3.959, 3.616, 21.993], [2.205, 0.845, 23.758], [0.453, 0.897, 21.802], [5.288, 3.393, 15.329], [7.261, 0.696, 19.59], [7.451, 7.392, 23.393], [5.751, 5.061, 20.154], [2.17, 3.839, 18.367], [2.204, 9.979, 22.286], [5.661, 1.703, 14.237], [4.721, 9.922, 16.331], [5.909, 2.095, 19.754], [0.469, 5.158, 18.05], [3.325, 2.502, 19.21], [8.17, 8.696, 15.256], [3.962, 0.897, 21.804], [2.204, 8.535, 23.814], [4.036, 0.629, 19.37], [0.488, 7.861, 16.529], [7.452, 0.898, 21.805], [0.457, 3.617, 21.991], [5.702, 8.538, 23.82], [2.208, 4.731, 22.28], [9.205, 6.094, 23.76], [5.707, 3.292, 23.806], [0.351, 2.558, 18.78], [8.097, 2.2, 17.954], [2.03, 0.549, 17.785], [7.446, 6.185, 15.238], [9.969, 9.11, 14.265], [2.151, 3.302, 16.406], [5.524, 3.473, 18.044], [4.004, 0.799, 14.855], [8.705, 8.317, 17.631], [1.726, 1.235, 15.558], [6.748, 4.765, 12.906], [9.933, 0.619, 15.795], [6.56, 7.438, 18.818], [4.271, 6.928, 19.423], [0.1, 5.946, 15.691], [2.926, 7.224, 15.132], [3.69, 4.784, 15.28], [1.919, 7.526, 19.139]]}, "structure_after_r2SCAN": {"cell_angstrom": [10.5, 10.5, 29.0], "elements": "O O Si O O O O O O Si Si O Si Si Si O O O Si O O O Si O O O Si Si O O Si O O O Si O Si O O Si O O O O O Si O Si O Si Si O O Si Si Si O O O O O Si O O O O Si Si O O O O Hf O O Hf Hf O O Hf O O O Hf O O O O O O O O O Hf O O O Hf Hf O O Hf O Hf O O Hf O Hf O Hf O O O Hf O Hf Hf O O O O O Hf Hf O Hf Hf Hf Hf O O O O O O Hf O O O O Hf O O O O O O Hg O La O La La O O O La Hg Hg Hg O", "tags": "011110111000001011111011111000010110111000100010011000110110111011010101211221211111222112112222112221111222212121111222221121121111112211222222111111111111111111", "positions_angstrom": [[4.499, 5.243, 8.004], [1.874, 2.446, 9.708], [5.627, 4.376, 11.937], [6.805, 7.674, 13.142], [3.085, 8.564, 11.913], [5.368, 9.921, 7.834], [9.711, 4.411, 13.01], [9.419, 0.323, 9.847], [9.842, 5.964, 10.833], [0.792, 3.009, 8.655], [7.914, 2.068, 6.38], [8.447, 5.785, 8.513], [2.76, 0.124, 5.64], [0.438, 2.083, 5.87], [8.78, 6.665, 9.827], [2.792, 8.955, 5.226], [1.531, 5.567, 12.243], [9.389, 8.134, 9.397], [10.391, 5.733, 12.36], [7.412, 6.982, 10.643], [0.571, 9.182, 11.118], [0.823, 3.657, 5.485], [4.181, 8.479, 10.703], [5.996, 1.072, 9.841], [8.402, 9.169, 11.598], [7.98, 2.208, 11.082], [1.695, 1.969, 11.248], [3.788, 9.513, 8.027], [1.086, 4.467, 7.936], [6.609, 2.054, 5.375], [2.963, 7.455, 6.057], [4.277, 7.032, 10.015], [4.731, 3.863, 5.75], [5.474, 2.728, 11.927], [4.389, 5.487, 9.59], [4.02, 1.155, 5.221], [2.743, 4.633, 11.784], [1.372, 9.866, 13.53], [5.681, 8.872, 11.14], [8.201, 5.135, 7.056], [9.337, 1.757, 5.627], [6.716, 5.608, 6.487], [0.112, 1.816, 11.61], [8.079, 3.522, 7.084], [2.84, 0.066, 7.259], [6.01, 0.874, 8.25], [5.656, 4.816, 10.368], [5.057, 2.26, 5.908], [9.622, 5.495, 6.286], [9.42, 1.827, 10.49], [6.498, 1.566, 11.296], [3.342, 8.028, 7.534], [1.396, 0.926, 5.18], [5.08, 5.308, 6.475], [1.849, 9.639, 12.02], [7.034, 7.564, 14.747], [7.493, 1.018, 7.571], [2.434, 0.578, 11.521], [4.176, 4.942, 12.528], [1.676, 6.366, 6.074], [3.045, 4.794, 10.199], [7.067, 8.205, 11.662], [9.853, 2.965, 9.414], [4.261, 6.503, 5.677], [3.574, 9.518, 9.618], [10.13, 6.886, 13.45], [0.707, 5.04, 6.423], [9.591, 9.336, 10.474], [0.707, 1.94, 7.452], [2.364, 3.099, 12.193], [5.08, 1.998, 7.52], [6.443, 0.589, 12.539], [9.482, 4.581, 22.138], [6.549, 0.224, 15.295], [7.707, 2.453, 14.786], [4.23, 1.994, 23.244], [7.73, 1.995, 23.246], [5.701, 8.058, 15.538], [5.979, 5.943, 23.619], [2.053, 8.883, 17.632], [2.491, 10.149, 20.008], [7.724, 10.131, 17.679], [2.943, 9.157, 15.772], [8.235, 4.366, 14.352], [0.726, 8.717, 21.862], [9.483, 3.138, 23.668], [4.23, 8.716, 21.859], [5.144, 0.901, 17.488], [9.516, 4.58, 19.952], [4.234, 5.995, 21.66], [4.128, 9.086, 18.08], [0.21, 9.565, 18.28], [7.724, 8.715, 21.861], [9.475, 9.829, 22.146], [7.728, 5.996, 21.66], [9.476, 0.695, 23.618], [2.299, 4.805, 20.02], [0.726, 6.147, 19.614], [5.978, 9.833, 22.148], [7.735, 3.466, 21.852], [2.479, 3.136, 23.662], [0.788, 0.613, 19.43], [9.651, 4.094, 15.901], [9.537, 3.74, 17.986], [9.477, 7.107, 19.427], [0.73, 5.997, 21.659], [5.983, 4.583, 22.137], [5.979, 0.698, 23.625], [0.727, 7.24, 23.248], [9.418, -0.004, 20.062], [4.229, 7.241, 23.248], [7.816, 4.749, 17.905], [9.474, 8.384, 23.673], [6.007, 9.897, 20.027], [8.219, 0.928, 16.158], [3.951, 4.94, 17.793], [7.742, 5.87, 19.574], [0.728, 1.993, 23.242], [2.478, 5.941, 23.615], [4.232, 3.465, 21.85], [2.478, 0.694, 23.615], [0.726, 0.746, 21.659], [5.308, 3.324, 15.264], [7.519, 0.616, 19.475], [7.725, 7.24, 23.25], [5.992, 4.92, 19.988], [2.354, 3.687, 18.279], [2.478, 9.828, 22.143], [5.76, 1.664, 14.176], [4.869, 9.852, 16.227], [6.085, 1.946, 19.677], [0.684, 5.04, 17.92], [3.484, 2.32, 19.07], [8.236, 8.587, 15.19], [4.236, 0.746, 21.661], [2.478, 8.384, 23.671], [4.348, 0.506, 19.335], [0.662, 7.781, 16.448], [7.726, 0.746, 21.662], [0.73, 3.466, 21.848], [5.975, 8.387, 23.677], [2.482, 4.58, 22.137], [9.479, 5.943, 23.617], [5.981, 3.14, 23.663], [0.552, 2.466, 18.688], [8.296, 2.085, 17.853], [2.039, 0.453, 17.572], [7.537, 6.075, 15.157], [10.07, 8.982, 14.193], [2.229, 3.208, 16.257], [5.765, 3.368, 17.936], [4.117, 0.736, 14.777], [8.872, 8.202, 17.517], [1.81, 1.119, 15.357], [6.858, 4.672, 12.865], [9.983, 0.432, 15.544], [6.775, 7.292, 18.688], [4.494, 6.787, 19.316], [0.482, 5.799, 15.634], [3.059, 7.181, 14.935], [3.661, 4.65, 15.269], [2.136, 7.393, 19.001]]}, "run_times": ["melt and quench of 2 cells with the learned potential PET-MAD, 64 runs (162 atoms): 2,483 to 5,645 s each on 4 vCPUs (AMD EPYC, Intel Xeon).", "r²SCAN relaxation, 117 runs (162 atoms): 129 to 1,489 s each on 16 vCPUs (AMD EPYC, Intel Xeon).", "HSE06 single point, 3 runs (162 atoms): 426 to 849 s each on 16 vCPUs (AMD EPYC, Intel Xeon)."]}